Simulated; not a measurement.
{"formula": "La2MnGaO6", "space_group": "P2_1/c", "property": "lattice thermal conductivity", "of": {"temperature_K": 300}, "method": {"name": "the phonons' Boltzmann equation with three-phonon, four-phonon and isotope scattering but none by spins, and wave-like tunnelling between branches, on forces from r²SCAN+U", "program": "The DFT code, phono3py 4.13 and FourPhonon 1.3, with our own scripts for the force constants", "known_error": "In our test of r²SCAN near 300 K on 44 crystals that are bonded in three dimensions, it lay typically 13% above single crystals' measured values and 50% above polycrystals', and one in ten was off by a factor of 2. None of those was a metal or a magnet, or held hydrogen."}, "notes": ["The crystal is taken as perfectly ordered, and any mixing of its elements on one kind of site, as in a solid solution, would usually lower the conductivity, and greatly if their masses differ widely.", "The conductivity is a mean over directions, for the perfect lattice as it is at 0 K, whether or not that survives to this temperature.", "The force constants were fitted to the forces in 70 randomly displaced supercells, with Born charges found by perturbation theory with PBEsol+U, on the crystal as relaxed in that, with a U of 3.9 eV on Mn.", "The forces are those of the ferromagnetic state that was calculated, at 0 K. Heat that the spins carry is left out, and so is their scattering of phonons. That scattering would lower the lattice's part, above all where the spins are disordered. In our test at 300 K, MnF₂, MnO and MnTe, and NiO and Fe₂O₃ with a U, came out at 0.7 to 1.4 times their measured conductivities, but Cr₂O₃ at 3.4 times.", "The strongest bonds set the cubic forces' share, which says little of a loosely held atom.", "The carriers' medians are weighted by the heat that each mode carries, and that of the free path needn't be the product of the other two. These medians follow whichever modes still carry the heat, so more scattering can raise them.", "Branches are counted from the lowest at each wavevector.", "The phonons' mesh has 405 wavevectors, and a listed mode's share of the heat is that of all its equivalent wavevectors together. The modes nearest Γ also stand for the longer waves that the mesh misses, so their shares, and those of the lowest frequencies, depend on the mesh.", "Tunnelling between branches is in the conductivity, and is left out of the shares of the heat and of the medians.", "An element's sites are numbered in the order in which the structure lists them.", "The heat capacity and the diffusivity too are the vibrations' alone.", "Wavevectors q are in the reciprocal axes of the conventional cell.", "The remaining notes are on the crystal's structure and ground state.", "In our tests on oxides, the gap in r²SCAN with a U missed measured ones by 0.5 eV on average, and was about as often too wide as too narrow.", "r²SCAN+U can choose the wrong magnetic order, or give one to a crystal that really has none."], "values": {"conductivity_W_per_m_K": 4.2, "conductivity_by_axis_W_per_m_K": {"a": 4.7, "b": 4.1, "c": 4.3}, "principal_conductivities_W_per_m_K": [3.6, 4.1, 4.8], "isotopically_pure_conductivity_W_per_m_K": 4.2, "conductivity_in_100_nm_grains_W_per_m_K": 3.0, "conductivity_by_axis_within_one_100_nm_grain_W_per_m_K": {"a": 3.3, "b": 3.1, "c": 2.9}, "frequency_below_which_heat_is_carried_in_100_nm_grains_cm-1": {"50%": 67, "90%": 344}, "percent_of_heat_by_the_lowest_three_branches_in_100_nm_grains": 59, "lattice_thermal_diffusivity_mm2_per_s": 1.5, "isochoric_heat_capacity_MJ_per_m3_K": 2.78, "heat_carriers": {"median_free_path_nm": 39, "median_speed_km_per_s": 3.0, "median_lifetime_ps": 11, "percent_of_heat_capacity_that_carries_half_the_heat": 0.42}, "frequency_below_which_heat_is_carried_cm-1": {"50%": 53, "90%": 238}, "percent_of_heat_by_frequency_cm-1": {"0 to 50": 42, "50 to 100": 36, "100 to 150": 5, "150 to 200": 4, "200 to 250": 3, "250 to 300": 2, "300 to 350": 1, "350 to 400": 1, "400 to 450": 1, "over 450": 4}, "percent_of_heat_by_branch": {"1": 23, "2": 28, "3": 21, "4": 2, "5": 4, "6": 2, "7 to 60": 21}, "modes_that_carry_the_most_heat": [{"branch": 3, "at": "q = (1/9, 0, −1/5)", "equivalent_wavevectors": 2, "frequency_cm-1": 53, "speed_km_per_s": 6.5, "lifetime_ps": 23, "percent_of_heat": 4.3}, {"branch": 3, "at": "q = (1/9, 0, 0)", "equivalent_wavevectors": 2, "frequency_cm-1": 48, "speed_km_per_s": 5.6, "lifetime_ps": 25, "percent_of_heat": 3.5}, {"branch": 3, "at": "q = (0, 0, 1/5)", "equivalent_wavevectors": 2, "frequency_cm-1": 48, "speed_km_per_s": 5.5, "lifetime_ps": 21, "percent_of_heat": 2.8}, {"branch": 3, "at": "q = (1/9, 1/9, −1/5)", "equivalent_wavevectors": 4, "frequency_cm-1": 64, "speed_km_per_s": 5.7, "lifetime_ps": 12, "percent_of_heat": 2.8}, {"branch": 2, "at": "q = (0, 0, 1/5)", "equivalent_wavevectors": 2, "frequency_cm-1": 29, "speed_km_per_s": 3.5, "lifetime_ps": 48, "percent_of_heat": 2.7}, {"branch": 2, "at": "q = (0, 1/9, 0)", "equivalent_wavevectors": 2, "frequency_cm-1": 24, "speed_km_per_s": 3.5, "lifetime_ps": 49, "percent_of_heat": 2.4}, {"branch": 3, "at": "q = (0, 1/9, 0)", "equivalent_wavevectors": 2, "frequency_cm-1": 40, "speed_km_per_s": 5.5, "lifetime_ps": 19, "percent_of_heat": 2.3}, {"branch": 3, "at": "q = (1/9, 1/9, 0)", "equivalent_wavevectors": 4, "frequency_cm-1": 62, "speed_km_per_s": 5.3, "lifetime_ps": 11, "percent_of_heat": 2.3}], "heat_capacity_weighted_anharmonic_linewidth_percent_of_frequency": 3.0, "cubic_forces_at_classical_thermal_displacements_percent_of_harmonic": 15, "four_phonon_percent_of_heat_carrying_phonons_scattering": 7, "tunnelling_percent_of_conductivity": 14}, "structure": {"cell": {"a": 5.471, "b": 5.462, "c": 9.683, "beta": 123.35}, "sites": [["La", "4e", 0.2407, 0.0257, 0.7483], ["Mn", "2a", 0, 0, 0], ["Ga", "2d", 0.5, 0, 0.5], ["O", "4e", 0.1763, 0.2247, 0.4603], ["O", "4e", 0.2319, 0.717, 0.4582], ["O", "4e", 0.3406, 0.0111, 0.2659]], "relaxed_in": "r²SCAN+U (U = 1.7 eV on Mn)", "starting_structure": "a calculated one from the Materials Project"}, "ground_state": {"method": "r²SCAN+U", "program": "dft", "energy_above_hull_meV_per_atom": 15, "magnetic_order": "ferromagnetic"}, "notes_on_the_results": {"notes": ["The direction of the lowest principal value lies 17° from the normal to a and b.", "The conductivity would be 7% higher without four-phonon scattering, and 1% lower in the relaxation-time approximation.", "Our own correction for the longest sound waves, which phono3py's mesh samples poorly, gives 16% of the conductivity.", "The grains' walls are taken to scatter every phonon. The conductivity in grains includes 0.57 W/(m K) of tunnelling, which was calculated again with the walls' scattering added to the modes' widths. The values by axis within one grain include tunnelling.", "Tunnelling isn't calculated again for the mean values without four-phonon scattering and with one isotope of each element, but is held at 0.57 W/(m K).", "By the fitted force constants, the lowest optical mode at Γ is 73 cm⁻¹, moving the atoms mostly along b, with 79% of its kinetic energy on La and 21% on O (11% on O2); and the lowest mode of the waves that double the cell, at q = (0, 0, 1/2), is 59 cm⁻¹, moving the atoms mostly along b, with 73% of its kinetic energy on La and 15% on O. A mode can be low because its atoms are heavy, so these shares needn't show which atom is held most loosely.", "A separate calculation of its harmonic spectrum, by frozen waves, found no imaginary mode at its own wavevectors.", "The remaining notes are on the crystal's structure and ground state.", "The gap depends on the magnetic order: on the k-points of the final runs in r²SCAN+U, an order with opposed spins at +1.0 meV per Mn has a gap about 0.4 eV wider than the given order's."]}, "run_times": {"this_property": ["Drawing of randomly displaced supercells: 2 s on 4 vCPUs (Intel Xeon).", "r²SCAN+U single point, 74 runs (spin-polarised): from 28 s (60 atoms, 12 k-points) to 1.9 min (100 atoms, 12 k-points) on 16 vCPUs, summing to 72 min.", "PBEsol+U single point, 4 runs (20 atoms, spin-polarised): from 12 s (24 k-points, light settings) to 17 s (36 k-points) on 4 vCPUs (AMD EPYC), summing to 57 s.", "PBEsol+U single point (20 atoms, 150 k-points, spin-polarised): 16 s on 16 vCPUs (AMD EPYC).", "PBEsol+U search for the lowest filling of the orbitals, 2 runs (20 atoms, 12 k-points, spin-polarised, light settings): 11 to 12 s each on 4 vCPUs (AMD EPYC).", "PBEsol+U relaxation (20 atoms, 36 k-points, spin-polarised, 7 steps): 15 s on 16 vCPUs (AMD EPYC).", "PBEsol+U single point with band energies, 3 runs (20 atoms, 150 k-points, spin-polarised): from 15 s (bands at 9 k-points) to 29 s (bands at 181 k-points) on 16 vCPUs (AMD EPYC), summing to 66 s.", "PBEsol+U DFPT permittivity and Born charges with their ground state (20 atoms, 96 k-points, further k-points of its own for the field's response, spin-polarised): 68 s on 16 vCPUs (AMD EPYC).", "phono3py and FourPhonon, phonon Boltzmann transport with three-phonon scattering and randomly sampled four-phonon processes, after a fit of force constants to given forces (20 atoms, 405 three-phonon q-points): 6.2 min on 16 vCPUs (AMD EPYC).", "Together these used 22 vCPU-hours."]}}